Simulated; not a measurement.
{"formula": "SmF3", "space_group": "Pnma", "property": "lattice thermal conductivity", "of": {"temperature_K": 300}, "method": {"name": "the phonons' Boltzmann equation with three-phonon, four-phonon and isotope scattering, and wave-like tunnelling between branches, on forces from r²SCAN", "program": "Our DFT code, phono3py 4.13 and FourPhonon 1.3, with our own scripts for the force constants", "known_error": "In our test of r²SCAN near 300 K on 44 crystals that are bonded in three dimensions, it lay typically 13% above single crystals' measured values and 50% above polycrystals', and one in ten was off by a factor of 2."}, "notes": ["The conductivity is a mean over directions, for the perfect lattice as it is at 0 K, whether or not that survives to this temperature.", "The force constants were fitted to the forces in 86 randomly displaced supercells, with Born charges found by perturbation theory in our DFT code with r²SCAN.", "The strongest bonds set the cubic forces' share, which says little of a loosely held atom.", "The carriers' medians are weighted by the heat that each mode carries, and that of the free path needn't be the product of the other two. These medians follow whichever modes still carry the heat, so more scattering can raise them.", "Branches are counted from the lowest at each wavevector.", "The phonons' mesh has 441 wavevectors, and a listed mode's share of the heat is that of all its equivalent wavevectors together. The modes nearest Γ also stand for the longer waves that the mesh misses, so their shares, and those of the lowest frequencies, depend on the mesh.", "Tunnelling between branches is in the conductivity, and is left out of the shares of the heat and of the medians.", "The 4f levels of Sm, which scatter phonons and hold heat in a real crystal, are left out.", "An element's sites are numbered in the order in which the structure lists them.", "Wavevectors q are in the reciprocal axes of the conventional cell.", "Our tests of these vibrations against measurement had no crystal with a partly filled 4f shell in the core.", "The remaining notes are on the crystal's structure and ground state.", "Sm is calculated as trivalent, with its 4f electrons held in the core, so their moment and levels are left out. Its PAW file is pslibrary's, regenerated with an added f projector that was set by agreement with VASP.", "Sm's empty 4f level may really lie below the conduction band, and narrow the gap.", "The gap in r²SCAN is usually too narrow, unless a real 4f level lies inside it."], "structure": {"cell": {"a": 6.637, "b": 7.023, "c": 4.385}, "sites": [["Sm", "4c", 0.1318, 0.25, 0.0657], ["F", "4c", 0.4811, 0.25, 0.9241], ["F", "8d", 0.1652, 0.5647, 0.8922]], "relaxed_in": "r²SCAN", "starting_structure": "a measured one from the Crystallography Open Database"}, "values": {"conductivity_W_per_m_K": 4.5, "conductivity_by_axis_W_per_m_K": {"a": 4.9, "b": 4.9, "c": 3.8}, "isotopically_pure_conductivity_W_per_m_K": 4.6, "conductivity_in_100_nm_grains_W_per_m_K": 3.4, "conductivity_by_axis_within_one_100_nm_grain_W_per_m_K": {"a": 3.7, "b": 3.6, "c": 3.0}, "frequency_below_which_heat_is_carried_in_100_nm_grains_cm-1": {"50%": 80, "90%": 203}, "percent_of_heat_by_the_lowest_three_branches_in_100_nm_grains": 57, "lattice_thermal_diffusivity_mm2_per_s": 1.6, "isochoric_heat_capacity_MJ_per_m3_K": 2.81, "heat_carriers": {"median_free_path_nm": 21, "median_speed_km_per_s": 2.7, "median_lifetime_ps": 7.0, "percent_of_heat_capacity_that_carries_half_the_heat": 1.0}, "frequency_below_which_heat_is_carried_cm-1": {"50%": 61, "90%": 180}, "percent_of_heat_by_frequency_cm-1": {"0 to 25": 11, "25 to 50": 27, "50 to 75": 22, "75 to 100": 12, "100 to 125": 8, "125 to 150": 6, "150 to 175": 4, "175 to 200": 3, "200 to 225": 2, "225 to 250": 1, "over 250": 5}, "percent_of_heat_by_branch": {"1": 24, "2": 23, "3": 20, "4": 5, "5": 3, "6": 2, "7 to 48": 22}, "modes_that_carry_the_most_heat": [{"branch": 3, "at": "q = (0, 1/7, 0)", "equivalent_wavevectors": 2, "frequency_cm-1": 40, "speed_km_per_s": 5.8, "lifetime_ps": 24, "percent_of_heat": 2.9}, {"branch": 3, "at": "q = (1/7, 0, 0)", "equivalent_wavevectors": 2, "frequency_cm-1": 40, "speed_km_per_s": 5.5, "lifetime_ps": 25, "percent_of_heat": 2.8}, {"branch": 3, "at": "q = (1/7, 1/7, 0)", "equivalent_wavevectors": 4, "frequency_cm-1": 55, "speed_km_per_s": 5.4, "lifetime_ps": 14, "percent_of_heat": 2.6}, {"branch": 2, "at": "q = (0, 1/7, 0)", "equivalent_wavevectors": 2, "frequency_cm-1": 19, "speed_km_per_s": 2.9, "lifetime_ps": 87, "percent_of_heat": 2.5}, {"branch": 1, "at": "q = (1/7, 0, 0)", "equivalent_wavevectors": 2, "frequency_cm-1": 21, "speed_km_per_s": 2.9, "lifetime_ps": 74, "percent_of_heat": 2.4}, {"branch": 3, "at": "q = (1/7, 1/7, 1/9)", "equivalent_wavevectors": 8, "frequency_cm-1": 69, "speed_km_per_s": 4.9, "lifetime_ps": 7.3, "percent_of_heat": 2.2}, {"branch": 1, "at": "q = (0, 1/7, 0)", "equivalent_wavevectors": 2, "frequency_cm-1": 19, "speed_km_per_s": 2.8, "lifetime_ps": 79, "percent_of_heat": 2.2}, {"branch": 1, "at": "q = (0, 0, 1/9)", "equivalent_wavevectors": 2, "frequency_cm-1": 23, "speed_km_per_s": 2.7, "lifetime_ps": 53, "percent_of_heat": 1.9}], "heat_capacity_weighted_anharmonic_linewidth_percent_of_frequency": 2.6, "cubic_forces_at_classical_thermal_displacements_percent_of_harmonic": 16, "four_phonon_percent_of_heat_carrying_phonons_scattering": 4, "tunnelling_percent_of_conductivity": 8}, "ground_state": {"method": "r²SCAN", "program": "our DFT code", "energy_above_hull_meV_per_atom": 0, "magnetic_order_without_4f_moments": "none"}, "notes_on_the_results": {"notes": ["The conductivity would be 4% higher without four-phonon scattering, and unchanged in the relaxation-time approximation.", "Our own correction for the longest sound waves, which phono3py's mesh samples poorly, gives 13% of the conductivity.", "The grains' walls are taken to scatter every phonon. The conductivity in grains includes 0.38 W/(m K) of tunnelling, which was calculated again with the walls' scattering added to the modes' widths. The values by axis within one grain include tunnelling.", "Tunnelling isn't calculated again for the mean values without four-phonon scattering and with one isotope of each element, but is held at 0.37 W/(m K).", "By the fitted force constants, the lowest optical mode at Γ is 90 cm⁻¹, with 92% of its kinetic energy on Sm; and the lowest mode of the waves that double the cell, at q = (0, 1/2, 0), is 64 cm⁻¹, moving the atoms mostly along c, with 81% of its kinetic energy on Sm and 19% on F (12% on F2). A mode can be low because its atoms are heavy, so these shares needn't show which atom is held most loosely.", "A separate calculation of its harmonic spectrum, by frozen waves, found no imaginary mode at its own wavevectors."]}, "run_times": {"this_property": ["Drawing of randomly displaced supercells: 2 s on 4 vCPUs (AMD EPYC).", "Our DFT code, r²SCAN single point, 22 runs: from 17 s to 28 s (both of those: 48 atoms, 2×2×2 k-mesh) on 4 vCPUs (AMD EPYC), summing to 7.8 min.", "Our DFT code, r²SCAN single point, 68 runs: from 8 s (64 atoms, 6 k-points) to 19 s (80 atoms, 2×2×2 k-mesh) on 16 vCPUs (AMD EPYC), summing to 14 min.", "Our DFT code, r²SCAN DFPT permittivity and Born charges with their ground state (16 atoms, 48 k-points): 52 s on 16 vCPUs (AMD EPYC).", "phono3py and FourPhonon, phonon Boltzmann transport with three-phonon scattering and randomly sampled four-phonon processes, after a fit of force constants to given forces (16 atoms, 441 three-phonon q-points): 3.1 min on 16 vCPUs (Intel Xeon).", "Together these used 5.4 vCPU-hours."]}}